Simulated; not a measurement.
{"formula": "Mn4SiO4(TeO3)Cl2", "space_group": "P2_1/m", "property": "band gap", "method": {"name": "HSE06, without phonons or spin–orbit coupling, but for the values that name the coupling", "program": "dft", "known_error": "We have no test on such magnets, and in our tests on 44 magnetic insulators of 3d metals HSE06 missed the measured gap by 0.7 eV on average."}, "notes": ["Whether the gap is direct is judged in the zone of the magnetic cell, which is twice as large as the crystal's primitive cell and folds its bands.", "Excitations within a partly filled d shell can absorb light far below this gap.", "That is with the moments along c, and is only an estimate, since a magnet's band edges may be other states in the two methods.", "The remaining notes are on the crystal's structure and ground state.", "r²SCAN+U+rVV10 can choose the wrong magnetic order, or give one to a crystal that really has none."], "caution": "The crystal's structure or ground state is in some doubt; see the notes after the results.", "values": {"band_gap_eV": 3.75, "gap_type": "direct", "least_direct_gap_eV": 3.75, "band_gap_with_spin_orbit_eV": 3.71, "sizes_of_the_largest_moments_within_atomic_spheres_μB": {"Mn": 4.26}}, "structure": {"cell": {"a": 5.489, "b": 6.384, "c": 12.568, "beta": 94.25}, "sites": [["Mn", "2e", 0.0122, 0.25, 0.3313], ["Mn", "2e", 0.1446, 0.25, 0.8321], ["Mn", "4f", 0.3627, 0.0066, 0.1426], ["Si", "2e", 0.8456, 0.25, 0.0614], ["O", "2e", 0.1277, 0.25, 0.1121], ["O", "2e", 0.4844, 0.25, 0.7526], ["O", "2e", 0.8364, 0.25, 0.9302], ["O", "4f", 0.1065, 0.5446, 0.2807], ["O", "4f", 0.2895, 0.5357, 0.9036], ["Te", "2e", 0.7036, 0.25, 0.6414], ["Cl", "2e", 0.1478, 0.25, 0.5175], ["Cl", "2e", 0.5711, 0.25, 0.3254]], "relaxed_in": "r²SCAN+U+rVV10 (U = 1.7 eV on Mn)", "starting_structure": "a measured one from the Crystallography Open Database"}, "ground_state": {"method": "r²SCAN+U+rVV10", "program": "dft", "energy_above_hull_meV_per_atom": 0, "band_gap_eV": 2.8, "band_gap_with_spin_orbit_eV": 2.76, "magnetic_order": "antiferromagnetic"}, "notes_on_the_results": {"notes": ["The gap with spin–orbit coupling is HSE06's, less the 0.04 eV that the coupling takes from the gap in r²SCAN+U+rVV10 on this structure.", "The remaining notes are on the crystal's structure and ground state.", "In its magnetic order, a distortion shifts atoms by up to 0.01 Å, which is averaged out in the structure that is given."]}, "run_times": {"this_property": ["HSE06 single point with band energies (60 atoms, 8 k-points, bands at 1 k-point, spin-polarised): 2.2 min on 32 vCPUs (AMD EPYC)."]}}